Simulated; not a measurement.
{"material": "amorphous SiO₂/largely crystalline HfO₂ with an oxide layer of 75% Na and 25% Ta", "family": "dipole layers between amorphous silica and largely crystalline hafnia", "design": {"dopant": "Na", "codopant": "Ta", "share": 25}, "added_cations_1e14_per_cm2": {"Na": 5.44, "Ta": 1.81}, "method": "Learned potentials made this structure. NEP89 quenched the two films, and PET-MAD relaxed them, and then, with every mass set to 25 u, melted the middle of the stack at 5000 K, held it at 3200 K for 4.5 ps, cooled it to 1400 K in 9 ps and then to 100 K, and relaxed it. r²SCAN at 500 eV (PAW, Γ point, dipole correction) then relaxed it for up to 12 steps, towards 0.12 eV/Å. Atoms tagged 0 stayed where the potentials put them, and those tagged 2 moved as one body. The undoped stacks' and crystalline oxides' values were calculated beforehand in the DFT code, with the same PAW files. A threshold shift is the vacuum step of a blank, which is the same stack with a layer of HfO₂, less this stack's.", "check_against_measurements": "This method missed its check: for six elements, differences between mean shifts were 0.32 V off, where 0.25 was allowed and predicting no change gives 0.44. That supports a large change's direction, and not its size. The other quantities are unchecked. No measured shift was compared for Na.", "limits": "There is no silicon channel, gate metal or fixed charge, and the layer was put at the interface by hand. The potentials have no explicit long-range electrostatics. PET-MAD's energies favour large dipoles more than r²SCAN's do, so it probably exaggerates differences between layers. The slab's free faces can set its gap. The melt's height is fixed by an assumed volume for each oxide, which the added thickness mostly repeats.", "note": "This is one small glass. Its step scatters from glass to glass by 0.6 to 1.2 V, depending on the layer, so only the mean of many is a prediction. A state's shares are as the DFT code divides it among the atoms, and another division would give other shares.", "zero_of_the_shifts": "The blank only adds HfO₂ to HfO₂, which should shift nothing, yet its vacuum step lies 0.26 ± 0.05 V from that of the stack with no layer, for an unknown cause. So the zero of these shifts is unsure by about that much, and those from the blank were mostly more negative than the measured ones.", "threshold_shift_of_all_cells_V": {"mean": -1.334, "standard_error": 0.088, "cells": 127, "mean_from_the_stack_with_no_layer": -1.066}, "r2SCAN": {"vacuum_step_hafnia_less_silica_eV": 1.667, "slab_gap_eV": 2.565, "highest_filled_state_shares": {"O": 0.95, "Si": 0.0, "Hf": 0.05, "Na": 0.0, "Ta": 0.0}, "lowest_empty_state_shares": {"O": 0.69, "Si": 0.26, "Hf": 0.0, "Na": 0.05, "Ta": 0.0}, "threshold_shift_V": -3.529, "largest_force_left_eV_per_angstrom": 0.115, "dopants": {"Na": {"effective_coordination_number": 4.06, "oxygen_bond_angstrom": 2.38, "share_of_its_oxygens_on_Si": 0.23, "share_of_its_oxygens_on_Hf": 0.68}, "Ta": {"effective_coordination_number": 4.73, "oxygen_bond_angstrom": 1.929, "share_of_its_oxygens_on_Si": 0.0, "share_of_its_oxygens_on_Hf": 0.8}}, "Si_O_Si_bridges": 47, "oxygens_on_one_Si": 2, "O_O_bonds": 0}, "structure_from_the_learned_potentials": {"cell_angstrom": [10.5, 10.5, 29.0], "elements": "O O O O Si O Si O O O O O Si O O Si Si Si O Si Si O O O Si O Si O O Si O O O Si O O O O O Si Si O O Si O O O O O Si Si O O O O O O Si Si O Si O O O Si Si O O Si O O Si O Hf Hf O O O O O O O O O O O O Hf O O Hf Hf O O O Hf Hf O O Hf O Hf Hf O Hf Hf Hf Hf O O Hf O Hf O O O O O O O O O O Hf O O O O Hf Hf Hf Hf O O O O Hf O Hf O O Hf O O Na O O Na Na O Ta O Na O Na O O Na O Ta", "tags": "0100111100100001010001101111000100100000111011001000101111110001101011012121122222111221122212221112111211211122221211112111212221121222222121111111111111111111", "positions_angstrom": [[7.958, 3.794, 7.793], [6.009, 8.421, 10.197], [5.118, 6.359, 5.493], [9.864, 5.05, 6.242], [2.882, 9.737, 9.69], [0.815, 2.81, 9.932], [3.294, 4.416, 11.229], [6.284, 10.047, 12.195], [9.252, 0.925, 7.945], [0.346, 1.408, 5.812], [4.82, 4.037, 11.779], [6.62, 9.999, 7.807], [1.799, 3.466, 8.756], [5.679, 4.941, 7.582], [5.818, 0.955, 5.634], [0.164, 7.613, 12.154], [1.825, 1.175, 6.489], [5.943, 8.488, 11.85], [1.164, 7.209, 6.7], [4.845, 2.131, 6.185], [5.746, 4.946, 5.949], [6.436, 3.681, 9.834], [6.695, 2.215, 12.024], [1.703, 10.051, 6.495], [0.922, 1.336, 10.629], [4.558, 7.908, 12.493], [8.02, 6.316, 11.792], [7.379, 4.828, 12.01], [5.318, 7.782, 7.823], [0.31, 5.913, 7.274], [3.46, 8.271, 6.148], [2.212, 3.865, 12.166], [8.858, 8.914, 8.974], [5.643, 9.071, 8.756], [2.87, 8.751, 10.929], [2.117, 8.838, 8.573], [7.311, 4.863, 5.484], [4.976, 3.59, 5.433], [1.847, 2.175, 7.777], [2.095, 8.552, 6.975], [9.374, 7.483, 9.525], [10.246, 9.08, 12.666], [7.732, 0.534, 10.193], [9.296, 1.217, 6.315], [9.488, 6.5, 12.441], [3.149, 3.966, 9.569], [4.357, 10.012, 9.074], [9.771, 6.56, 8.3], [8.161, 6.649, 10.214], [6.4, 3.652, 8.266], [5.002, 7.804, 6.223], [8.697, 2.614, 5.739], [0.138, 7.662, 10.514], [8.28, 0.032, 5.766], [10.319, 0.267, 10.105], [8.652, 0.641, 12.709], [3.393, 6.088, 11.007], [8.986, 0.023, 9.26], [7.353, 0.719, 11.777], [1.69, 7.274, 12.631], [6.719, 10.214, 6.17], [3.318, 1.574, 5.911], [5.481, 2.404, 7.695], [0.698, 1.181, 12.234], [10.179, 0.167, 13.061], [8.514, 4.124, 6.297], [2.331, 0.674, 10.134], [6.064, 8.851, 5.545], [6.348, 3.702, 11.429], [7.077, 7.478, 12.437], [1.253, 4.799, 8.007], [3.113, 7.461, 11.855], [6.323, 2.479, 21.743], [1.647, 10.474, 15.749], [7.788, 2.477, 23.136], [5.491, 7.894, 15.289], [3.482, 6.977, 17.332], [1.07, 5.98, 21.747], [1.07, 9.484, 21.743], [1.073, 2.483, 21.753], [9.046, 9.493, 21.546], [3.834, 7.733, 23.502], [7.598, 3.654, 18.773], [2.401, 4.777, 18.787], [8.135, 5.517, 16.732], [6.64, 4.225, 23.565], [3.797, 9.494, 21.547], [4.684, 9.667, 15.728], [3.183, 10.258, 14.56], [3.832, 4.231, 23.513], [5.21, 7.728, 22.037], [7.792, 5.976, 23.135], [5.73, 4.594, 15.394], [1.395, 7.732, 23.555], [9.048, 2.48, 21.554], [5.204, 0.73, 22.035], [9.144, 2.51, 19.346], [7.633, 2.756, 16.082], [3.198, 9.86, 17.19], [10.454, 0.732, 22.038], [5.365, 0.696, 19.932], [4.645, 6.218, 15.836], [6.149, 9.36, 19.356], [6.645, 7.727, 23.561], [4.038, 6.024, 19.21], [6.8, 1.196, 17.023], [7.792, 9.481, 23.132], [4.425, 2.399, 19.402], [2.023, 1.886, 16.074], [8.105, 0.706, 18.549], [2.542, 5.98, 23.132], [6.32, 9.479, 21.747], [2.541, 2.481, 23.141], [9.08, 4.231, 23.509], [4.923, 4.276, 19.947], [1.388, 0.73, 23.564], [10.199, 2.635, 17.706], [5.848, 9.836, 17.492], [0.445, 9.687, 17.777], [10.332, 4.252, 19.895], [9.079, 0.729, 23.51], [10.363, 7.766, 19.906], [7.87, 8.536, 19.056], [9.57, 9.594, 19.247], [6.637, 0.73, 23.561], [0.007, 0.295, 14.605], [3.83, 0.732, 23.509], [1.392, 4.234, 23.567], [10.457, 7.732, 22.034], [1.579, 3.078, 17.578], [2.03, 8.394, 17.914], [10.456, 4.229, 22.041], [5.234, 7.671, 19.854], [9.047, 5.982, 21.55], [9.084, 7.734, 23.503], [3.8, 5.977, 21.549], [2.541, 9.484, 23.131], [3.797, 2.484, 21.555], [5.204, 4.226, 22.04], [1.614, 8.305, 15.83], [6.321, 5.975, 21.75], [0.846, 5.974, 19.431], [2.43, 7.308, 19.611], [5.423, 2.465, 17.623], [4.063, 6.036, 8.835], [0.695, 6.693, 17.579], [10.251, 0.828, 19.987], [5.819, 2.605, 14.322], [8.246, 7.242, 15.31], [2.675, 2.0, 18.833], [6.856, 4.307, 17.056], [3.008, 5.98, 14.749], [9.58, 4.006, 15.692], [1.298, 4.485, 16.158], [7.73, 6.186, 19.61], [5.991, 0.584, 15.28], [10.292, 6.342, 14.775], [2.12, 3.329, 14.247], [5.49, 5.581, 17.752], [1.32, 6.367, 15.678]]}, "structure_after_r2SCAN": {"cell_angstrom": [10.5, 10.5, 29.0], "elements": "O O O O Si O Si O O O O O Si O O Si Si Si O Si Si O O O Si O Si O O Si O O O Si O O O O O Si Si O O Si O O O O O Si Si O O O O O O Si Si O Si O O O Si Si O O Si O O Si O Hf Hf O O O O O O O O O O O O Hf O O Hf Hf O O O Hf Hf O O Hf O Hf Hf O Hf Hf Hf Hf O O Hf O Hf O O O O O O O O O O Hf O O O O Hf Hf Hf Hf O O O O Hf O Hf O O Hf O O Na O O Na Na O Ta O Na O Na O O Na O Ta", "tags": "0100111100100001010001101111000100100000111011001000101111110001101011012121122222111221122212221112111211211122221211112111212221121222222121111111111111111111", "positions_angstrom": [[7.958, 3.794, 7.793], [6.036, 8.444, 10.19], [5.118, 6.359, 5.493], [9.864, 5.05, 6.242], [2.885, 9.741, 9.697], [0.818, 2.81, 9.922], [3.293, 4.461, 11.242], [6.316, 10.11, 12.178], [9.252, 0.925, 7.945], [0.346, 1.408, 5.812], [4.813, 4.032, 11.752], [6.62, 9.999, 7.807], [1.799, 3.466, 8.756], [5.679, 4.941, 7.582], [5.818, 0.955, 5.634], [0.173, 7.617, 12.291], [1.825, 1.175, 6.489], [5.98, 8.552, 11.857], [1.164, 7.209, 6.7], [4.845, 2.131, 6.185], [5.746, 4.946, 5.949], [6.438, 3.739, 9.826], [6.781, 2.268, 11.992], [1.703, 10.051, 6.495], [0.945, 1.329, 10.614], [4.594, 7.985, 12.476], [8.039, 6.344, 11.873], [7.333, 4.868, 12.068], [5.318, 7.782, 7.823], [0.31, 5.913, 7.274], [3.46, 8.271, 6.148], [2.195, 4.008, 12.213], [8.858, 8.914, 8.974], [5.643, 9.071, 8.756], [2.876, 8.768, 10.931], [2.117, 8.838, 8.573], [7.311, 4.863, 5.484], [4.976, 3.59, 5.433], [1.847, 2.175, 7.777], [2.095, 8.552, 6.975], [9.385, 7.478, 9.568], [10.326, 9.123, 12.757], [7.792, 0.566, 10.205], [9.296, 1.217, 6.315], [9.492, 6.491, 12.566], [3.137, 3.988, 9.578], [4.357, 10.012, 9.074], [9.771, 6.56, 8.3], [8.201, 6.613, 10.272], [6.4, 3.652, 8.266], [5.002, 7.804, 6.223], [8.697, 2.614, 5.739], [0.087, 7.68, 10.617], [8.28, 0.032, 5.766], [10.387, 0.237, 10.049], [8.705, 0.653, 12.72], [3.471, 6.125, 11.009], [9.015, 0.018, 9.272], [7.409, 0.763, 11.796], [1.735, 7.26, 12.599], [6.719, 10.214, 6.17], [3.318, 1.574, 5.911], [5.481, 2.404, 7.695], [0.728, 1.186, 12.198], [10.24, 0.221, 13.109], [8.514, 4.124, 6.297], [2.362, 0.698, 10.101], [6.064, 8.851, 5.545], [6.348, 3.724, 11.428], [7.105, 7.543, 12.422], [1.253, 4.799, 8.007], [3.156, 7.489, 11.871], [6.552, 3.357, 21.936], [1.826, 11.126, 15.736], [8.017, 3.354, 23.328], [5.639, 8.841, 15.39], [3.575, 7.644, 17.37], [1.299, 6.857, 21.939], [1.3, 10.361, 21.935], [1.302, 3.36, 21.945], [9.275, 10.37, 21.738], [4.063, 8.611, 23.694], [7.813, 4.544, 19.026], [2.627, 5.551, 19.049], [8.49, 6.432, 17.074], [6.869, 5.102, 23.758], [4.026, 10.371, 21.739], [4.923, 10.603, 15.874], [3.413, 11.074, 14.63], [4.062, 5.109, 23.705], [5.439, 8.605, 22.229], [8.022, 6.854, 23.327], [6.126, 5.524, 15.579], [1.624, 8.61, 23.747], [9.278, 3.358, 21.746], [5.433, 1.607, 22.228], [9.361, 3.382, 19.573], [7.924, 3.658, 16.354], [3.308, 10.599, 17.228], [10.683, 1.61, 22.23], [5.605, 1.595, 20.12], [4.98, 7.103, 15.974], [6.333, 10.24, 19.554], [6.875, 8.605, 23.754], [4.26, 6.856, 19.366], [6.988, 2.118, 17.26], [8.022, 10.359, 23.324], [4.646, 3.284, 19.624], [1.927, 2.534, 16.188], [8.32, 1.607, 18.743], [2.772, 6.857, 23.324], [6.549, 10.356, 21.939], [2.77, 3.358, 23.333], [9.309, 5.109, 23.701], [5.168, 5.17, 20.13], [1.618, 1.607, 23.757], [10.427, 3.601, 17.938], [5.978, 10.77, 17.696], [0.515, 10.365, 17.885], [10.525, 5.115, 20.118], [9.309, 1.606, 23.703], [10.61, 8.618, 20.062], [8.06, 9.427, 19.219], [9.773, 10.447, 19.472], [6.866, 1.607, 23.753], [0.097, 0.497, 14.623], [4.06, 1.61, 23.701], [1.621, 5.111, 23.759], [10.687, 8.61, 22.226], [1.83, 3.771, 17.746], [2.154, 9.157, 18.02], [10.686, 5.106, 22.233], [5.436, 8.539, 20.011], [9.276, 6.86, 21.742], [9.314, 8.611, 23.695], [4.029, 6.855, 21.742], [2.771, 10.362, 23.323], [4.027, 3.362, 21.747], [5.434, 5.103, 22.233], [1.736, 9.005, 15.931], [6.55, 6.853, 21.942], [1.068, 6.775, 19.608], [2.656, 8.139, 19.71], [5.647, 3.42, 17.841], [4.252, 6.047, 8.953], [0.896, 7.389, 17.698], [10.494, 1.694, 20.153], [6.577, 3.588, 14.511], [9.548, 8.346, 16.428], [2.967, 2.722, 18.952], [7.168, 5.24, 17.31], [3.392, 6.775, 14.786], [9.912, 4.904, 15.971], [1.841, 5.2, 16.34], [7.929, 7.077, 19.85], [6.222, 1.549, 15.47], [10.764, 6.918, 14.826], [2.449, 3.959, 14.409], [5.769, 6.531, 17.918], [1.769, 7.04, 15.804]]}, "run_times": ["melt and quench of 2 cells with the learned potential PET-MAD, 64 runs (160 atoms): 1,994 to 6,026 s each on 4 vCPUs (AMD EPYC, Intel Xeon).", "r²SCAN relaxation, 127 runs (160 atoms): 106 to 1,113 s each on 16 vCPUs (AMD EPYC, Intel Xeon).", "HSE06 single point, 4 runs (160 atoms): 590 to 739 s each on 16 vCPUs (AMD EPYC, Intel Xeon)."]}